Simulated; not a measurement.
{"formula": "C8H18N3OP", "space_group": "P-1", "property": "relaxed structure and formation energy", "method": {"name": "r²SCAN+rVV10", "program": "dft", "known_error": "On molecular and organic crystals with hydrogen in our tests, none with a Hubbard U, it put 14 formation energies 0.1 eV per atom below their measured enthalpies, and made volumes 5% too small, on average. Its competing phases and elements may have used any of our builds. Put on one zero, their energies agreed within 0.13 meV per atom in nine of ten, but about one magnetic run in fifty ended in another state."}, "notes": ["The hull is built from a list of measured and predicted phases of these elements, in the same method. Most of those were relaxed by a learned potential and then loosely by DFT, which in a few left the potential's cell as it was.", "The formation energy leaves out zero-point energy, which matters with so much hydrogen, and in our tests those of compounds rich in N–H bonds lay 0.06 to 0.19 eV per atom below their measured enthalpies.", "The cohesive energy is relative to free atoms, and not to free molecules.", "An organic compound can lie far above the hull and still keep, since its bonds change only over high barriers.", "The groups are judged by their atoms' distances, and leave out bonds to metals.", "A label such as C1 counts that element's sites, in the structure's order.", "The formation energy is relative to graphite, H₂ molecules, black P (measured enthalpies usually start from red P or else from white P, which lies higher), O₂ molecules and N₂ molecules.", "Our list of phases has no other structure of this formula, so none was compared.", "In a crystal of molecules, the gap in r²SCAN+rVV10 was typically 35 to 45% narrower than by G₀W₀ in our tests."], "structure": {"cell": {"a": 5.212, "b": 9.413, "c": 11.147, "alpha": 95.77, "beta": 96.79, "gamma": 102.12}, "sites": [["C", "2i", 0.0406, 0.3108, 0.4649], ["C", "2i", 0.091, 0.4449, 0.8171], ["C", "2i", 0.1824, 0.2248, 0.3844], ["C", "2i", 0.2098, 0.3181, 0.8485], ["C", "2i", 0.2516, 0.3053, 0.9827], ["C", "2i", 0.2759, 0.098, 0.4292], ["C", "2i", 0.3323, 0.3112, 0.298], ["C", "2i", 0.3843, 0.2619, 0.7675], ["H", "2i", 0.0519, 0.4434, 0.7187], ["H", "2i", 0.0477, 0.7548, 0.4688], ["H", "2i", 0.0966, 0.5623, 0.1466], ["H", "2i", 0.0613, 0.2776, 0.0166], ["H", "2i", 0.1152, 0.6536, 0.5906], ["H", "2i", 0.179, 0.4088, 0.514], ["H", "2i", 0.1956, 0.349, 0.2333], ["H", "2i", 0.2223, 0.5498, 0.8568], ["H", "2i", 0.2198, 0.9593, 0.9665], ["H", "2i", 0.2457, 0.0705, 0.5195], ["H", "2i", 0.361, 0.4104, 0.033], ["H", "2i", 0.4101, 0.9624, 0.8531], ["H", "2i", 0.3614, 0.2221, 1.0036], ["H", "2i", 0.4438, 0.2466, 0.2469], ["H", "2i", 0.4472, 0.0702, 0.3937], ["H", "2i", 0.4305, 0.3147, 0.6879], ["H", "2i", 0.4704, 0.408, 0.3491], ["H", "2i", 0.4649, 0.7902, 0.192], ["P", "2i", 0.0038, 0.016, 0.7962], ["O", "2i", 0.234, 0.9867, 0.1407], ["N", "2i", 0.0315, 0.0745, 0.3424], ["N", "2i", 0.107, 0.185, 0.7611], ["N", "2i", 0.2214, 0.9462, 0.8744]], "relaxed_in": "r²SCAN+rVV10", "before_relaxation": {"source": "a measured one from the Crystallography Open Database", "space_group": "P-1", "cell": {"a": 5.275, "b": 9.747, "c": 11.451, "alpha": 96.44, "beta": 95.89, "gamma": 101.12}, "sites": [["C", "2i", 0.0258, 0.3003, 0.4591], ["C", "2i", 0.0956, 0.4298, 0.8145], ["C", "2i", 0.1664, 0.2174, 0.3784], ["C", "2i", 0.2111, 0.3066, 0.8459], ["C", "2i", 0.2552, 0.2979, 0.9767], ["C", "2i", 0.2612, 0.0951, 0.4196], ["C", "2i", 0.3115, 0.3011, 0.2945], ["C", "2i", 0.3778, 0.2482, 0.766], ["H", "2i", 0.053, 0.425, 0.734], ["H", "2i", 0.06, 0.757, 0.484], ["H", "2i", 0.082, 0.574, 0.153], ["H", "2i", 0.098, 0.282, 0.014], ["H", "2i", 0.114, 0.665, 0.595], ["H", "2i", 0.154, 0.379, 0.51], ["H", "2i", 0.187, 0.335, 0.238], ["H", "2i", 0.201, 0.517, 0.856], ["H", "2i", 0.221, 0.961, 0.949], ["H", "2i", 0.226, 0.069, 0.495], ["H", "2i", 0.344, 0.387, 0.016], ["H", "2i", 0.366, 0.965, 0.855], ["H", "2i", 0.37, 0.231, 0.993], ["H", "2i", 0.409, 0.24, 0.252], ["H", "2i", 0.415, 0.068, 0.386], ["H", "2i", 0.416, 0.294, 0.697], ["H", "2i", 0.428, 0.38, 0.339], ["H", "2i", 0.492, 0.802, 0.204], ["P", "2i", 0.0083, 0.0152, 0.7978], ["O", "2i", 0.2264, 0.9883, 0.141], ["N", "2i", 0.019, 0.0723, 0.3368], ["N", "2i", 0.1053, 0.1764, 0.7628], ["N", "2i", 0.2238, 0.9506, 0.8734]]}}, "values": {"formation_energy_eV_per_atom": -0.226, "energy_above_hull_meV_per_atom": 145, "cohesive_energy_eV_per_atom": 4.24, "band_gap_eV": 5.48, "gap_is_direct": false, "least_direct_gap_eV": 5.51, "density_g_per_cm3": 1.28, "volume_Å3_per_atom": 8.49, "magnetic_order": "none", "covalent_groups_of_non_metals_per_formula_unit": {"C8H18N3OP": 1}, "dimensions_of_bonding": 0, "is_polar": false, "nearest_neighbours_Å": {"H–N": 1.02, "C–H": 1.09, "C–N": 1.46, "P–O": 1.49}, "neighbours": {"C1, C2, C5 and C7": "3 H at 1.09 Å and 1 C at 1.51 Å", "C3 and C4": "1 N at 1.47 Å and 3 C at 1.49 to 1.51 Å", "C6 and C8": "2 H at 1.09 Å (115 to 117° apart), 1 N at 1.46 to 1.47 Å and 1 C at 1.49 Å (N–C–C 59 to 60°)", "H1, H2, H3, H4, H5, H6, H7, H8, H10, H11, H13, H14, H15, H16, H17 and H18": "1 C at 1.09 Å", "H9 and H12": "1 N at 1.02 Å, facing 1 O at 1.81 to 1.92 Å (N–H···O 164 to 177°)", "P": "1 O at 1.49 Å and 3 N (1 at 1.63, 1 at 1.66 and 1 at 1.67 Å)", "O": "1 P at 1.49 Å", "N1 and N2": "2 C at 1.46 to 1.47 Å (61° apart) and 1 P at 1.66 to 1.67 Å", "N3": "2 H at 1.02 Å (112° apart) and 1 P at 1.63 Å"}, "lowest_mixture_of_other_formulas": [{"formula": "CH4", "space_group": "I-43m", "share_of_atoms": 0.484, "formation_energy_eV_per_atom": -0.258, "structure_is_from": "the Materials Project"}, {"formula": "NH4PO2N2H4", "space_group": "P2_1/c", "share_of_atoms": 0.226, "formation_energy_eV_per_atom": -0.828, "structure_is_from": "the Materials Project"}, {"formula": "C", "share_of_atoms": 0.161}, {"formula": "P3N9H12", "space_group": "P2_1/c", "share_of_atoms": 0.129, "formation_energy_eV_per_atom": -0.457, "structure_is_from": "the Materials Project"}], "energy_above_that_mixture_meV_per_atom": 145}, "measured": ["Measured at an unlisted temperature: a = 5.275 Å, b = 9.747 Å, c = 11.451 Å, α = 96.44°, β = 95.89° and γ = 101.12° (Hempel et al., Acta Crystallographica C, 1999; COD 2008655). The relaxed volume is 7.5% smaller. In the measured cell, the relaxed fractional coordinates put every atom but H within 0.16 Å of its measured place, and every H within 0.32 Å. A measured place of H is often rough, above all where it was found with X-rays, which hardly see H and put it too near the atom that it is bonded to."], "notes_on_the_results": {"notes": ["DFT reaches this structure both by itself and after a learned potential has taken the relaxation's first steps. No distortion of lower symmetry was looked for, except any that an order of spins or orbitals brings, so the crystal may be unstable against one.", "Its volume ends 8% smaller than in the measured structure from which it began. The calculation leaves out thermal and zero-point expansion.", "The strongest bonds, judged by their lengths, form separate C₈H₁₈PON₃ groups, and the shortest contact between those is H–O at 1.81 Å. Between atoms other than H it is O–N at 2.80 Å.", "No moments survive from a start with parallel spins.", "The band gap is indirect, from the zone-boundary point k = (0.5, −0.5, 0) to Γ. The least direct gap lies at Γ. Here k is in the reciprocal axes of the conventional cell."]}, "run_times": {"relaxation_and_ground_state": ["The learned potential PET-MAD, first guess at the structure, which DFT may not use (62 atoms): 61 s on 4 vCPUs (AMD EPYC).", "r²SCAN+rVV10 single point, 2 runs (62 atoms, 20 k-points, spin-polarised): 11 to 12 s each on 16 vCPUs (AMD EPYC).", "r²SCAN+rVV10 relaxation, 4 runs (62 atoms): from 12 s (16 k-points, 3 steps) to 22 s (12 k-points, 9 steps) on 16 vCPUs (AMD EPYC), summing to 75 s.", "r²SCAN+rVV10 single point with band energies, 2 runs (62 atoms, 20 k-points): 12 s (bands at 29 k-points) and 31 s (bands at 98 k-points) on 16 vCPUs (AMD EPYC).", "Together these used 42 vCPU-minutes."]}}